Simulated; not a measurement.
{"what": "One O atom of 5 eV hits a monolayer of MoS₂, along the normal, as an ion from a plasma would", "aimed_at": "point 1 of an evenly scattered sequence", "series": "Other records change one of the energy, the projectile, the angle, the aim and the surface.", "method": "Born–Oppenheimer dynamics on r²SCAN forces from plane-wave PAW DFT in VASP, at a cutoff of 400 eV, with the PAW files S_GW, Mo_sv_GW and O_GW_new, the Γ point, Gaussian smearing of 0.08 eV and no dipole correction. Our script moved the atoms by velocity Verlet, with a varying time step. The slab was relaxed in r²SCAN, to forces of 0.01 eV/Å, and starts at rest, with no thermal or zero-point motion. The O arrives as a neutral atom with 5 eV far from the surface, and stands for an ion that has been neutralised on its way in. It starts spin-polarised, and the total spin is free to change. A lower spin is tried as it nears an atom, and is taken once it's the lower state, with the difference going into the projectile's motion. Atoms over 7.1 Å to the side of the first contact have a weak friction, which takes up what would have spread sideways, unless the projectile has touched them or they're off their sites. Spin-polarised states are tried as atoms come loose. They're also tried every 70 steps while a bond is broken. If a trial's state is lower, and the atom or group that gains the moment is loose, that gets the difference back as motion, having been pulled back by too high a state. Otherwise the difference is lost. Whatever comes clear of the slab is taken out of the cell, and its energy is corrected for the rest of its way by calculating it and the slab apart. The run ends 60 fs after the last atom had 1 eV or was on its way out, or at a limit of time or steps. It goes on for up to 510 fs after the hardest collision while a halogen, or a projectile heavier than He, is driven in and most of the energy is potential, since it may then rebound. If a bond has changed, or the slab has gained or lost an atom, it's then relaxed with its back held, which is a sudden quench.", "surface": "The sheet has the bulk crystal's lattice, and hangs free. For this impact it was repeated sideways, to 2.25 times the area. The cell is Mo₃₆S₇₂, over 314 Å², and 3.1 Å thick.", "known_errors": "This is one trajectory, and no yield or mean. The first collision changes smoothly with the aim and the energy, but what leaves and what damage stays can change wholly with a shift of a few tenths of an Å, as a real surface's vibrations would bring. The surface is undamaged, where one under a plasma is soon disordered. The electrons stay in their ground state, so an ion's neutralisation energy and any heating of the electrons are left out. Along the part of its path that lies no more than 1 Å outside the slab, Lindhard and Scharff's formula puts the projectile's loss to them at 0.5 eV (9% of its energy), which is only a rough guide for so slow an atom. A real atom needs spin–orbit coupling to change its total spin, and so may well keep it through a collision in which this one loses it. The usual cells' sizes and frictions were tested with the learned potential NEP89 and a ZBL repulsion, on 780 impacts of Ar at 25 to 75 eV on 13 surfaces, against cells of about 800 to 1,500 atoms, which for the amorphous ones were wider but no deeper. The projectile's fate was the same in 97%, and the energy that it kept differed by a mean 0.4% of the impact's. Where either cell lost an atom off its top, both lost as many in about 70%. The counts of broken bonds differed by 28% of their mean. The sheet has no substrate, which would stiffen it, and could catch or send back what passes through. This sort of impact hasn't been checked against measurements.", "depths": "Depths count down from the host's top, which is the highest atom of its own elements in the slab at rest, outside any loose molecule, and are negative above that. Bonds are judged by distance.", "first_atoms_near_the_line_of_flight_in_r²SCAN": [{"atom": "S", "depth_Å": 0.0, "off_the_line_by_Å": 1.44, "bonded_to": "3 Mo", "its_shortest_bond_Å": 2.4, "Bader_charge_e": -0.65}, {"atom": "S", "depth_Å": 0.0, "off_the_line_by_Å": 1.89, "bonded_to": "3 Mo", "its_shortest_bond_Å": 2.4, "Bader_charge_e": -0.65}, {"atom": "Mo", "depth_Å": 1.56, "off_the_line_by_Å": 1.42, "bonded_to": "6 S", "its_shortest_bond_Å": 2.4, "Bader_charge_e": 1.29}, {"atom": "Mo", "depth_Å": 1.56, "off_the_line_by_Å": 1.91, "bonded_to": "6 S", "its_shortest_bond_Å": 2.4, "Bader_charge_e": 1.29}], "outcome_in_r²SCAN": "The O stays, and once relaxed lies 0.6 Å beneath the host's top, bonded to 3 Mo (2.05 to 2.06 Å). Nothing leaves within 292 fs. Once relaxed, atoms of the slab that have moved by over 1 Å: 1 S (it began level with the host's top). The furthest move is 3.61 Å. Bonds between its remaining atoms that are broken: 3 Mo–S. New ones: 1 S–S (1.93 Å).", "the_trajectory_in_r²SCAN": {"fs": 292, "steps": 120, "the_projectile's_greatest_depth_Å": 0.78, "its_closest_approaches_Å": {"Mo": 1.84, "S": 1.33}, "falls_to_a_lower_electronic_state": ["0.11 eV at 24 fs, to a lower spin, of which 0.11 went back into motion"], "greatest_kinetic_energy_of_one_of_the_slab's_atoms_eV": {"S": {"in_the_trajectory": 2.19, "from_a_head-on_collision_of_two_free_atoms": 4.44}, "Mo": {"in_the_trajectory": 0.63, "from_a_head-on_collision_of_two_free_atoms": 2.45}}, "where_the_energy_is_at_the_end_eV": {"the_motion_of_all_that_left": 0.0, "the_motion_of_all_that_stayed": 3.6, "potential_energy": 1.15, "taken_up_by_friction": 0.29, "lost_by_the_total's_error": -0.04}, "some_steps": {"columns": ["fs", "the projectile's depth, Å", "its kinetic energy, eV", "its nearest atom, Å", "the slab's kinetic energy, eV", "the potential energy, eV"], "rows": [[1.2, -3.01, 5.06, "S 3.33", 0.0, -0.07], [9.2, -2.38, 5.17, "S 2.78", 0.0, -0.17], [17.1, -1.75, 5.21, "S 2.26", 0.0, -0.22], [25.1, -1.12, 5.24, "S 1.79", 0.03, -0.28], [35.3, -0.43, 1.65, "S 1.33", 0.22, 3.2], [54.6, -0.04, 0.66, "S 1.71", 1.9, 2.49], [79.3, 0.24, 0.19, "S 1.71", 3.23, 1.61], [114.0, 0.4, 0.25, "Mo 2.00", 2.91, 1.87], [155.9, 0.64, 0.06, "Mo 1.89", 4.78, 0.17], [232.1, 0.63, 0.43, "Mo 2.04", 4.61, -0.18], [274.1, 0.66, 0.34, "Mo 2.05", 3.12, 1.33]]}}, "the_hardest_collision": {"about": "The step with the greatest force on the projectile, before anything had left. Its potential energy counts from the slab at rest and the projectile far away, and is a single point in each method on r²SCAN's structures.", "fs": 35.3, "depth_Å": -0.43, "nearest_atom": "S", "distance_Å": 1.33, "r²SCAN_force_eV_per_Å": 16.0, "the_projectile's_kinetic_energy_eV": 1.65, "potential_energy_eV": {"r²SCAN": 3.2, "r²SCAN+rVV10": 3.09, "PBEsol": 2.16, "RPBE": 3.5, "HSE06": 3.48}, "the_methods'_spread": "1.34 eV, which is 27% of the impact's energy"}, "afterwards": {"about": "The slab was relaxed in r²SCAN to forces of 0.04 eV/Å, which can leave a few tenths of an eV of strain. The lasting energy is that of this slab over the untouched slab's and the free projectile's. The other methods' are single points on r²SCAN's structures. One k-point couples the damage to its periodic images, so each method's value includes +0.00 eV, by which a shifted 2×2 mesh changes r²SCAN's on the same structures. Places are given less the layer's own drift and ripples.", "lasting_energy_eV (negative is downhill)": {"r²SCAN": -3.02, "r²SCAN+rVV10": -3.08, "PBEsol": -3.44, "RPBE": -2.9}, "methods_on_its_sign": "they agree", "starting_places_with_no_like_atom_within_1_Å": "1 S", "the_projectile's_place": "-1.33 1.33 -0.60", "the_furthest_moves_of_over_1_Å": ["S from -1.33 1.34 0.00 to -2.89 4.00 1.88"]}, "tests": [{"test": "The whole impact again in r²SCAN, in a larger cell (Mo₆₃S₁₂₆, over 549 Å² and 3.1 Å thick)", "outcome": "The O stays, and once relaxed lies 0.6 Å beneath the host's top, bonded to 3 Mo (2.05 to 2.06 Å). Nothing leaves within 296 fs. Once relaxed, atoms of the slab that have moved by over 1 Å: 1 S (it began level with the host's top). The furthest move is 3.60 Å. Bonds between its remaining atoms that are broken: 3 Mo–S. New ones: 1 S–S (1.93 Å).", "the_projectile's_greatest_depth_Å": 0.81, "the_fastest_recoil_eV": 2.15}], "starting_structure": {"about": "36 atoms at and beneath the first contact, relaxed in r²SCAN. All places are in Cartesian Å, with x and y from the aim, and z from the host's top. The line of flight crosses x = y = 0 at z = 2.00.", "cell": [[-19.039, 0.0, 0.0], [-9.52, -16.488, 0.0], [0.0, 0.0, 17.1]], "r²SCAN_gap_on_these_k-points_eV": 1.78, "atoms": ["S 0.26 -1.41 0.00", "S -1.33 1.34 0.00", "S 1.84 1.34 0.00", "S -2.92 -1.41 0.00", "S 3.43 -1.41 0.00", "S 0.26 4.08 0.00", "S -1.33 -4.16 0.00", "S 1.84 -4.16 0.00", "S -4.50 1.34 0.00", "S -2.92 4.08 0.00", "S 5.02 1.34 0.00", "S 3.43 4.08 0.00", "Mo -1.33 -0.50 -1.56", "Mo 1.84 -0.50 -1.56", "Mo 0.26 2.25 -1.56", "Mo 0.26 -3.25 -1.56", "Mo -2.92 2.25 -1.56", "Mo 3.43 2.25 -1.56", "Mo -2.92 -3.25 -1.56", "Mo -4.50 -0.50 -1.56", "Mo 3.43 -3.25 -1.56", "Mo 5.02 -0.50 -1.56", "Mo -1.33 5.00 -1.56", "Mo 1.84 5.00 -1.56", "S 0.26 -1.41 -3.11", "S -1.33 1.33 -3.11", "S 1.84 1.33 -3.11", "S -2.92 -1.41 -3.11", "S 3.43 -1.41 -3.11", "S 0.26 4.08 -3.11", "S -1.33 -4.16 -3.11", "S 1.84 -4.16 -3.11", "S -4.50 1.33 -3.11", "S -2.92 4.08 -3.11", "S 5.02 1.33 -3.11", "S 3.43 4.08 -3.11"]}, "run_times": ["r²SCAN relaxation in VASP, 2 runs (108 to 189 atoms): 1,553 to 9,887 s each on 32 vCPUs (AMD EPYC).", "single points of a free atom or molecule in VASP, in several spin states (r²SCAN) (1 atoms): 85 s on 16 vCPUs (AMD EPYC).", "a leg of a r²SCAN trajectory in VASP, 13 runs (109 to 190 atoms): 2,309 to 22,043 s each on 32 vCPUs (AMD EPYC, Intel Xeon).", "single points in VASP (r²SCAN, r²SCAN+rVV10, PBEsol, RPBE), 3 runs (108 to 109 atoms): 517 to 1,070 s each on 32 vCPUs (AMD EPYC, Intel Xeon).", "single points of a free atom or molecule in VASP, in several spin states (r²SCAN, r²SCAN+rVV10, PBEsol, RPBE) (1 atoms): 234 s on 16 vCPUs (AMD EPYC).", "r²SCAN relaxation in VASP, after an impact, 2 runs (109 to 190 atoms): 2,715 to 13,671 s each on 32 vCPUs (AMD EPYC).", "single point in VASP (r²SCAN), 2 runs (108 to 109 atoms): 1,267 to 2,028 s each on 32 vCPUs (AMD EPYC).", "r²SCAN single point in VASP, with Bader's charges by critic2 (108 atoms): 309 s on 32 vCPUs (AMD EPYC).", "single points in VASP (r²SCAN, HSE06), 2 runs (108 to 109 atoms): 3,628 to 3,778 s each on 32 vCPUs (AMD EPYC).", "single points of a free atom or molecule in VASP, in several spin states (r²SCAN, HSE06) (1 atoms): 48 s on 16 vCPUs (AMD EPYC)."]}